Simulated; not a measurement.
{"formula": "Fe(C3H6O)2(SCN)2", "space_group": "P-1", "property": "effective masses", "method": {"name": "r²SCAN+rVV10 without spin–orbit coupling or phonons, as the bare bands' conductivity masses, averaged over each edge's carriers at 300 K", "program": "The DFT code and BoltzTraP2 26.3.1", "known_error": "We have no test on magnets or on bands as narrow as its holes', whose masses depend strongly on the functional, and whose real carriers often hop as small polarons."}, "notes": ["A carrier's mass is the harmonic mean over directions.", "The distance to the next band is the least at one k-point, among the states within 0.1 eV of the edge.", "A density-of-states mass is that of one band with both spins which would hold as many carriers.", "The moments are held in their order, which a real crystal may have lost at 300 K. Another order, even of nearly the same energy, can halve or double a heavy mass.", "Values are capped at 50 mₑ. A heavier mass is only rough, and the interpolation's noise can make it far too light.", "Coordinates of k are in the reciprocal axes of the conventional cell.", "The remaining notes are on the crystal's structure and ground state.", "Without a U, the gap in r²SCAN+rVV10 of a compound with moments on an open d shell can be several times too narrow.", "r²SCAN+rVV10 can choose the wrong magnetic order, or give one to a crystal that really has none."], "caution": "Some of these results are doubtful; see the notes after them.", "values": {"electron_mass_mₑ": 2.6, "electron_masses_by_direction_mₑ": {"at 16° from a": 1.3, "at 16° from [110]": 2.7, "normal to the ab plane": "over 50"}, "electron_density_of_states_mass_mₑ": 2.9, "effective_density_of_conduction_states_at_300_K_per_cm3": 1.2e+20, "conduction_bottom_at": "Γ", "distance_to_the_next_conduction_band_of_its_spin_eV": 0.49, "distance_to_the_conduction_bottom_of_the_other_spin_eV": 0.96, "hole_mass_mₑ": 12, "hole_masses_by_direction_mₑ": {"along a": 4.0, "at 2° from the normal to the ac plane": "over 50", "at 10° from c": "over 50"}, "hole_density_of_states_mass_mₑ": 11, "effective_density_of_valence_states_at_300_K_per_cm3": 8.8e+20, "valence_top_at": "zone-boundary point k = (0, 0.5, 0)", "distance_to_the_next_valence_band_of_its_spin_eV": 1.94, "distance_to_the_valence_top_of_the_other_spin_eV": 0.74}, "structure": {"cell": {"a": 5.646, "b": 7.476, "c": 7.644, "alpha": 108.08, "beta": 100.25, "gamma": 96.9}, "sites": [["N", "2i", 0.24, 0.895, 0.8428], ["H", "2i", 0.0359, 0.5577, 0.7559], ["H", "2i", 0.1505, 0.6199, 0.4453], ["H", "2i", 0.1558, 0.3534, 0.6432], ["H", "2i", 0.3975, 0.5421, 0.1676], ["H", "2i", 0.406, 0.7295, 0.0651], ["H", "2i", 0.4795, 0.7825, 0.3141], ["Fe", "1a", 0, 0, 0], ["C", "2i", -0.0081, 0.4027, 0.6805], ["C", "2i", 0.103, 0.6916, 0.1941], ["C", "2i", 0.3613, 0.6854, 0.1798], ["C", "2i", 0.4136, 0.8583, 0.7847], ["O", "2i", 0.0322, 0.2313, 0.893], ["S", "2i", 0.3421, 0.1925, 0.2914]], "relaxed_in": "r²SCAN+rVV10", "starting_structure": "a measured one from the Crystallography Open Database"}, "ground_state": {"method": "r²SCAN+rVV10", "program": "dft", "energy_above_hull_meV_per_atom": 219, "magnetic_order": "ferromagnetic", "kind_of_order_is_decided_in_this_method": false}, "notes_on_the_results": {"notes": ["Electrons, whose edge lies at Γ: 1.26 mₑ at 16° from a, 2.71 at 16° from [110] and 230 normal to the ab plane, with a harmonic mean of 2.57. Their density-of-states mass, that of one band with both spins which would hold as many carriers as all their valleys do, is 2.88 mₑ. At the edge's own wavevector, the next band of its spin lies 0.67 eV higher. Among the states within 0.1 eV of the edge, that vertical distance falls to about 0.49 eV. The other spin's edge lies about 0.96 eV higher.", "The valence band comes within 0.02 eV of its top at Γ too.", "Holes, whose edge lies at the zone-boundary point k = (0, 0.5, 0): 3.99 mₑ along a, 360 at 2° from the normal to the ac plane and 410 at 10° from c, with a harmonic mean of 11.7. Their band comes within 0.02 eV of that edge at Γ, where the gap counts as direct. Their density-of-states mass, that of one band with both spins which would hold as many carriers as all their valleys do, is 10.7 mₑ. At the edge's own wavevector, the next band of its spin lies 2.00 eV lower. Among the states within 0.1 eV of the edge, that vertical distance falls to about 1.94 eV. The other spin's edge lies about 0.74 eV lower.", "HSE06 puts the conduction bottom at zone-boundary point k = (0, 0, 0.5), so the electrons' masses may differ from these.", "HSE06 puts the valence top at zone-boundary point k = (0, 0, 0.5), so the holes' masses may differ from these.", "The gap of these bands, 0.74 eV, is well under HSE06's, 2.88, but HSE06 can overstate the gaps of such compounds, so either may be the nearer.", "The remaining notes are on the crystal's structure and ground state.", "Its volume ends 5% smaller than in the measured structure from which it began. The calculation leaves out thermal and zero-point expansion.", "The magnetic order is undecided, since the lowest states are too close to rank with confidence."]}, "run_times": {"this_property": ["r²SCAN+rVV10 single point with band energies, 5 runs (27 atoms, 140 k-points, spin-polarised): from 36 s (bands at 265 k-points) to 51 s (bands at 309 k-points) on 16 vCPUs (AMD EPYC), summing to 3.6 min.", "BoltzTraP2, band interpolation and Boltzmann transport (27 atoms, 3 bands, 635 irreducible k-points): 7 s on 4 vCPUs (AMD EPYC).", "Together these used 58 vCPU-minutes."]}}